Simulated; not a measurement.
{"formula": "AgIrF6", "space_group": "I-4m2", "property": "magnetic ground state among collinear orders", "method": {"name": "r²SCAN", "program": "dft", "known_error": "On insulators without a U in our tests, it told rightly whether a magnet has a net moment or is an antiferromagnet in 124 of 135, missed measured ordered moments by 0.4 μB on average, and gave an order to 9 of 22 that really have none. Its competing phases and elements may have used any of our builds. Put on one zero, their energies agreed within 0.13 meV per atom in nine of ten, but about one magnetic run in fifty ended in another state."}, "notes": ["The moments are spins alone, and a site's is that within a sphere whose radius is about 0.4 of its atom's shortest bond. That holds only a third to three quarters of a 4d or 5d ion's spin.", "A label such as F2 counts that element's sites, in the structure's order.", "The values with spin–orbit coupling rest on a further run, with no atom moved and the spins started along c. All the others leave it out.", "The ground state's two gaps alone don't show whether spin–orbit coupling has inverted the bands.", "With spin–orbit coupling a gap in r²SCAN is usually too narrow, unless the bands are inverted, so it needn't be nearer the real one than the gap without.", "The magnetic orders were compared without spin–orbit coupling, which is strong on Ir, and can change which is lowest."], "caution": "Some of these results are doubtful; see the notes after them.", "values": {"magnetic_order": "antiferromagnetic", "kind_of_order_is_decided_in_this_method": true, "net_moment_μB_per_formula_unit": 0.0, "site_moments_μB": {"Ir": [0.86, -0.86], "F2": [0.06, -0.06], "F1": [0.19, -0.19]}, "with_spin_orbit": {"sizes_of_spin_moments_μB": {"Ir": 0.81, "F": {"from": 0.05, "to": 0.18}}}, "without_it_on_the_same_k_points": {"sizes_of_spin_moments_μB": {"Ir": 0.86, "F": {"from": 0.06, "to": 0.19}}}, "list_of_orders": [{"order": "parallel spins with another filling of the orbitals", "energy_meV_per_magnetic_atom": -62}, {"order": "the ground state's order (spins opposed in 2/3 of the Ir–Ir pairs at 5.54 Å)", "energy_meV_per_magnetic_atom": -26}, {"order": "spins opposed in half of the Ir–Ir pairs at 5.54 Å", "energy_meV_per_magnetic_atom": -4.3}, {"order": "parallel spins", "energy_meV_per_magnetic_atom": 0}]}, "structure": {"cell": {"a": 6.16, "c": 6.326}, "sites": [["Ag", "2a", 0, 0, 0], ["Ir", "2c", 0, 0.5, 0.25], ["F", "4f", 0, 0.5, 0.541], ["F", "8h", 0.2197, 0.7197, 0.25]], "relaxed_in": "r²SCAN", "starting_structure": "a calculated one from the Open Quantum Materials Database"}, "ground_state": {"method": "r²SCAN", "program": "dft", "energy_above_hull_meV_per_atom": 56}, "notes_on_the_results": {"notes": ["By their coarse meshes of k-points, the list's energies can be several meV off.", "The crystal's relaxation began in space group F-43m with 8 atoms in the primitive cell, and didn't keep that symmetry.", "The crystal lies 56 meV per atom above another structure of this formula, one from OQMD in space group R-3.", "Spins are opposed in all of the Ir–Ir pairs at 5.38 Å and in none at 6.16 Å. The spins form alternating (001) layers, 3.2 Å apart. In the usual cubic axes of the undistorted crystal, they are (100) layers.", "This is the lowest state found from 16 collinear starts. The list's distances and energies, per Ir, are from rougher runs with fewer k-points, on the structure to which parallel spins first relaxed. With the two compared states relaxed and with the full k-points, this state lies 6.7 meV per Ir below parallel spins. The list leaves out further states, from +24 up. In the list, the states at −26, −4.3 and 0 are metals.", "The starting structure's symmetry leaves electrons in a partly filled degenerate level, which this order's lower symmetry splits. Parallel spins weren't found with the same distortion, so the small difference between the two may hold more than a coupling of the spins.", "Without a U, the gap in r²SCAN of a compound with moments on an open d shell can be several times too narrow."]}}